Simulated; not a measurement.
{"series": "AlN with 8 X on cation sites and 8 La on cation sites, in a cell of 48 formula units, stress-free", "what_changes": "the element X", "about": "These values are gathered from the members' own records, and the series may have further members that aren't given here. A pair of members is compared in the methods that have both. The methods disagree on it if two put it in opposite orders, each by more than any stated margin, and it's otherwise too close to tell if one is within that margin. Signs are counted likewise. A percentage is null where the mean size is within the margin. Agreement between methods doesn't show that they're right.", "quantities": [{"quantity": "the wurtzite phase's gap, in eV", "methods_and_checks": ["DFT, from structures that the learned potential PET-MAD proposed. Each semilocal functional has its own relaxations, and any other method is a single point on those of r²SCAN+rVV10. The gap counts a defect's level. The nearest checks against measurements follow. The HSE06 gap, against AlScN, AlBN, AlYN and ZnMgO films: 12% off on 13 values (mark 10%); the changes are 39% off; 7 of 8 go the right way. This missed our marks."], "agreement": {"margin": 0.03, "all methods": {"on_each_pair's_order": {"agree": 1, "disagree": 0}}}}, {"quantity": "the barrier to uniform reversal by the layered hexagonal structure, in meV per formula unit"}, {"quantity": "the barrier on the lowest free path found, in meV per formula unit"}, {"quantity": "the polarisation that reverses by the layered hexagonal structure, in μC/cm²", "methods_and_checks": ["DFT, from structures that the learned potential PET-MAD proposed. Each semilocal functional has its own relaxations, and any other method is a single point on those of r²SCAN+rVV10. The nearest checks against measurements follow, for r²SCAN+rVV10. The polarisation, against the remanent one of AlScN, AlBN, AlYN, AlGdN, GaScN and ZnMgO films: 7% off on 15 values (mark 10%); the changes are 37% off; 6 of 6 go the right way. This met our marks."], "agreement": {"margin": 0.3, "all methods": {"on_each_pair's_order": {"agree": 1, "disagree": 0}}}}]}